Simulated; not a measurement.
{"formula": "CoTh6Cl15", "space_group": "Im-3m", "property": "Bader charges", "method": {"name": "r²SCAN+rVV10, with Bader's analysis of the density", "program": "our DFT code", "known_error": "In our tests on over 100 crystals, our DFT code's and VASP's mean charges of an element differed by 0.01 e in the median, and by about 0.3 e at most, in perchlorates, where our DFT code's match a calculation with all the electrons."}, "notes": ["A Bader charge is not an oxidation state: in a salt it's usually smaller, and in an alloy it also counts how the atoms share the space.", "Our own script averages the atoms' charges, and gives any maximum of the density on a bond between two like atoms of a non-metal or metalloid to those atoms.", "The values leave out spin–orbit coupling.", "The remaining notes are on the crystal's structure and ground state.", "With spin–orbit coupling a gap in r²SCAN+rVV10 is usually too narrow, so it needn't be nearer the real one than the gap without."], "caution": "The crystal's structure or ground state is in some doubt; see the notes after the results.", "values": {"mean_charges_e": {"Co": -2.46, "Th": 2.18, "Cl": -0.71}, "mean_basin_volumes_Å3": {"Co": 25.5, "Th": 22.2, "Cl": 34.3}}, "structure": {"cell": {"a": 11.107}, "sites": [["Co", "2a", 0, 0, 0], ["Th", "12e", 0.2461, 0, 0], ["Cl", "6b", 0, 0.5, 0.5], ["Cl", "24h", 0, 0.2512, 0.2512]], "relaxed_in": "r²SCAN+rVV10", "starting_structure": "a calculated one from the Alexandria database"}, "ground_state": {"method": "r²SCAN+rVV10", "program": "our DFT code", "energy_above_hull_meV_per_atom": 0, "magnetic_order": "none"}, "notes_on_the_results": {"notes": ["The remaining notes are on the crystal's structure and ground state.", "At its size, the gap in r²SCAN+rVV10 is typically 20 to 40% too narrow, by our tests, and can be under half the real one."]}, "run_times": {"this_property": ["Our DFT code, r²SCAN+rVV10 single point with Bader charges (22 atoms, 4×4×4 k-mesh): 75 s on 4 vCPUs (Intel Xeon)."]}}